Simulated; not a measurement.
{"formula": "NbIr2Cu", "space_group": "I4/mmm", "property": "optical response and colour of a metal", "method": {"name": "r²SCAN", "program": "dft", "known_error": "In our tests on 21 metals, its reflectance near 633 nm missed the measured one by 4 percentage points in the median, but by 19 to 28 in copper, TiN and AuAl₂, and in an earlier test by 38 in VN."}, "notes": ["The spectrum is that of independent particles, without local fields or spin–orbit coupling. The free electrons' damping isn't calculated, but taken as 0.1 eV. The transitions between bands are smeared by 0.1 eV, and their lifetimes, which would smooth peaks and dips, are left out.", "A reflectance is a flat surface's at normal incidence, and the colour is that of its mirror reflection in daylight. They and ε are means over polarisations. The film is free-standing and has that mean ε, and the sunlight is AM1.5G. The sphere is far smaller than the wavelength, and a value for a range is a mean over photon energy. The dip is the lowest clear local minimum from 390 to 750 nm, and its place is only rough.", "r²SCAN puts the filled d bands of Cu too high, so any transitions from them begin too low, in a true metal by some tenths of an eV.", "The lowest plasmon is taken as the first energy at which ε₁ rises through zero with an ε₂ under 2, or under 5 if that zero is sharp. The strongest peak of energy loss can lie far higher. Over 8 eV ε₁ often grazes zero, so the plasmon can be many eV wide, and another zero could have counted. Its energy hasn't been tested against measurement."], "structure": {"cell": {"a": 3.98, "c": 7.301}, "sites": [["Nb", "2a", 0, 0, 0], ["Ir", "4d", 0, 0.5, 0.25], ["Cu", "2b", 0, 0, 0.5]], "relaxed_in": "r²SCAN", "starting_structure": "a calculated one from the Alexandria database"}, "values": {"unscreened_plasma_energy_of_free_electrons_eV": 5.72, "least_unscreened_plasma_energy_over_polarisations_eV": 5.03, "polarisation_of_plasmon_and_onset": "along c", "lowest_plasmon_eV": 14.55, "interband_onset_eV": null, "reflectance_percent": {"450 nm": 56, "550 nm": 53, "633 nm": 52, "650 nm": 54}, "permittivity_at_633_nm": {"ε1": 4.7, "ε2": 19}, "dip_in_reflectance": {"wavelength_nm": 610, "reflectance_percent": 52}, "interband_ε2": {"0.5 eV": 59, "0.75 eV": 38, "1 eV": 38, "1.25 eV": 36, "1.5 eV": 29, "2 eV": 19, "3 eV": 26, "5 eV": 12}, "colour_CIELAB": {"L*": 78, "a*": 0, "b*": -3, "C*": 3}, "sunlight_absorbed_by_an_opaque_piece_percent": 39, "daylight_through_a_10_nm_film_percent": 20, "width_of_hyperbolic_range_eV": 0.0, "absorption_of_a_small_sphere_in_water_um2_per_um3": {"400 to 700 nm": 9.5, "700 to 1350 nm": 4.1}, "mean_interband_ε2_from_800_to_2500_nm": 38}, "ground_state": {"method": "r²SCAN", "program": "dft", "energy_above_hull_meV_per_atom": 61, "magnetic_order": "none"}, "notes_on_the_results": {"notes": ["The free electrons' plasma energy is 5.72 eV (5.0 across c and 6.9 along c). The plasmon is given for light polarised along c, where the crystal conducts best. That polarisation's ε₁ first rises through zero at 2.89 eV, but with an ε₂ of 17 that is too damped to count as a plasmon. The lowest zero that is sharp, or has little loss, is the plasmon at 14.55 eV.", "Up to 8 eV, the mean ε₂ of the transitions between bands has a local peak of 27 at 2.7 eV. For light polarised along c, the ε₂ of the transitions between bands is already over 1 at 0.3 eV, the lowest energy that is looked at, so no onset is given. A clear window, in which it stays under 1 just above the plasmon, is looked for only where the plasmon lies under 5 eV.", "At 633 nm, by axis, ε is 10 + 20i across c and −6.3 + 17i along c. Depending on the polarisation, it reflects 49% across c and 60% along c, a contrast of 11 points.", "The absorption of a small sphere of it in water has no strong, clear peak between 0.5 and 5 eV, but rises to 40 μm² per μm³ by 5 eV. The sphere's plasmon needs ε₁ near −3.5 and a small ε₂.", "From 1.08 eV to 2.88 eV, ε₁ is negative for one polarisation and positive for another, and that is the widest of several such stretches. But to count as hyperbolic it has to be larger in size than ε₂ in both, and no such range is 0.05 eV wide. Within that stretch it comes nearest at 1.92 eV, where ε is 9.5 + 20i across c and −8.1 + 17i along c."]}, "run_times": {"this_property": ["r²SCAN single point with independent-particle optics (4 atoms, 1,024 k-points, 68 bands, k·p interpolation between the k-points): 51 s on 4 vCPUs (AMD EPYC)."]}}